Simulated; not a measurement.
{"formula": "ZrSiO4", "space_group": "I4_1/a", "property": "point defect", "of": {"defect": "P on Si's site"}, "method": {"name": "r²SCAN supercell at one k-point, searched from several starting structures in PBEsol, corrected for its size, and set against HSE06's band edges", "program": "VASP 6.6.1, with our DFT code for the band edges and the permittivity, and pydefect 0.10.1 for the correction", "known_error": "Twenty donors' levels were 0.15 eV from measured ones on average, but the seven deeper than 0.1 eV were 0.4 off and the worst 1.4; formation energies were 0.5 eV off for Schottky and Frenkel pairs, nearly all in halides, and a like calculation of neutral oxygen vacancies was 0.8 eV off."}, "notes": ["Charges from +1 to −1 were calculated, in a supercell of 96 atoms whose images lie 9.5 Å apart. There, at one mean-value k-point, away from Γ, VASP relaxed seven defect structures with PBEsol, and then, with r²SCAN, the best at each charge that the defect held. A relaxation stops, often at its first step in the second functional, once it is predicted to gain under 4 meV more in the first or 8 meV in the second, and that gain is counted. One that runs out of steps may have up to 50 meV left. The size correction (after Kumagai and Oba) uses a static permittivity of 13.6 to 15.6 by axis.", "The remaining notes are on the crystal's structure and ground state.", "The measured crystal that matches it was made under high pressure, and may be only metastable at normal pressure.", "A real form can lie above another if it is made at high pressure or temperature. DFT can also misrank two forms, as r²SCAN puts rutile above anatase, and hcp Co above bcc.", "The gap in r²SCAN is typically 20 to 30% too narrow, by our tests."], "caution": "Some of these results are doubtful; see the notes after them.", "structure": {"origin_choice": 2, "cell": {"a": 4.739, "c": 10.534}, "sites": [["Zr", "4a", 0, 0.25, 0.125], ["Si", "4b", 0, 0.25, 0.625], ["O", "16f", 0.1569, 0.0087, 0.2977]], "relaxed_in": "r²SCAN", "starting_structure": "a measured one from the Crystallography Open Database"}, "values": {"host_band_gap_eV": 5.98, "stable_charges": [1, 0], "further_charges_may_be_stable": true, "transition_levels": [{"charges": "+1/0", "above_valence_band_eV": 4.89, "below_conduction_band_eV": 1.08, "kind": "electron localised at the defect"}], "formation_energy_with_fermi_level_at_valence_band_top_eV": {"+1": -3.22, "0": 1.67, "-1": 8.02}, "formation_energy_with_fermi_level_in_mid_gap_eV": -0.23, "growth_for_these_energies": {"favours_the_defect": "most", "chemical_potentials_from_elements_at_0_K_eV": {"P": 0.0, "Si": -1.98}, "in_equilibrium_with": ["the phases into which the crystal would decompose, in its place", "elemental P", "solid ZrO₂ from the Materials Project", "solid Zr₂O(PO₄)₂ from the Materials Project"]}, "unpaired_electrons": {"+1": 0, "0": 1}, "capture_of_a_carrier": {"charge_before": 0, "captures": "hole", "zero_phonon_line_eV": 4.89, "relaxation_energy_eV": 0.84, "mean_phonon_energy_meV": 83, "huang_rhys_factor": 10.1, "classical_barrier_to_nonradiative_capture_eV": 4.92, "emission_peak_if_radiative_eV": 4.06, "emission_width_at_300_K_eV": 0.65}}, "ground_state": {"method": "r²SCAN", "program": "our DFT code", "energy_above_hull_meV_per_atom": 69, "magnetic_order": "none"}, "notes_on_the_results": {"notes": ["Aligned by the mean electrostatic potential, HSE06's valence-band top lies 0.83 eV below r²SCAN's, and its conduction-band bottom 0.41 eV above r²SCAN's, whose gap is 4.74 eV with the supercell's settings. Unless it is said below, a deep level stays put while those edges move, so its depth changes by that edge's shift.", "At the level (+1/0) the electron is localised on a single Zr (one with 8 O neighbours). Its energy is taken from the orbital that it fills, in the distorted cell with that orbital empty, since r²SCAN would spread it out, and moves with the conduction-band bottom from r²SCAN to HSE06. It isn't known whether the defect can turn negative, since no starting structure put a second electron into the first one's distortion.", "At a charge of +1, it has 4 O at 1.55 Å, where Si had 4 O at 1.65 Å. At a charge of 0 the defect has the localised electron. 86% of its orbital is on one Zr. The Zr's 8 bonds to O, of 2.13 to 2.28 Å, lengthen by between 0.02 and 0.11 Å.", "At a charge of −1 it or the atoms near it can rearrange, but the best such structure that was found misses being stable by 0.37 eV where it comes nearest: it has 4 O at 1.68 to 1.99 Å, where Si had 4 O at 1.65 Å, and lies 0.3 Å off the site.", "These energies put the crystal 28 meV per atom above its competing phases of other formulas, which is within the functional's error, so it is taken as level with them, which narrows the chemical potentials' range or fixes them.", "At a charge of 0 the defect can capture a hole from the valence-band top, which frees 4.89 eV. The atoms then move, by 1.2 amu^½ Å in mass-weighted distance, and give 0.84 eV to phonons, so the emission peaks at 4.06 eV. Of that relaxation, 0.31 eV is the correction for the cell's size, mostly for the ions' polarisation beyond it. The motion and its forces are only those within the cell. By the forces that set off that motion, the phonons' mean energy is 83 meV, and so the Huang–Rhys factor is 10. That makes the band 0.62 eV wide at half its height in the cold, and 0.65 eV at 300 K. The two states' parabolas cross 4.9 eV up, which is the classical barrier to capture without light. Any error in HSE06's gap passes into these energies. Stiff modes rule the phonons' mean energy, so the Huang–Rhys factor is a lower bound. The hole is taken from its band's edge, though by this method it first traps itself in this crystal, by 0.44 eV, which would lower the zero-phonon line by as much. In our tests in GaN, this method's emission peaks were 0.15 to 0.9 eV too low.", "By this method an electron also traps itself in the perfect crystal, by 0.70 eV, so no more than the rest of its depth binds it to the defect.", "O₂ is taken as no richer than at 1000 K and 1 bar, and all else is at 0 K. With the Fermi level less than 3.22 eV above the valence-band top its energy is below zero, so it would form until it had pushed the Fermi level back.", "Only the nearest neighbours are listed, so longer bonds may be left out. HSE06 often makes so wide a gap too narrow, by a few tenths of an eV or, in the widest, by over 2 eV, so levels may lie further from one edge or both than is given, and one just inside the true gap may be missed. The edges' error also passes into the formation energies of charged states, and of those with a shallow or localised carrier.", "The remaining notes are on the crystal's structure and ground state.", "The crystal lies 69 meV per atom above another structure of this formula, a measured one (COD 9005518) in space group I4_1/amd."]}, "run_times": {"this_property": ["Our DFT code, r²SCAN single point (12 atoms, 75 k-points): 5 s on 4 vCPUs (AMD EPYC).", "Our DFT code, HSE06 single point with band energies (12 atoms, 4×4×4 k-mesh, bands at 2 k-points): 21 s on 16 vCPUs (AMD EPYC).", "Our DFT code, r²SCAN single point with band energies (12 atoms, 147 k-points, bands at 4 k-points): 6 s on 4 vCPUs (AMD EPYC).", "Our DFT code, r²SCAN DFPT Γ-point phonons, permittivity and Born charges with their ground state (12 atoms, 75 k-points, further k-points of its own for the field's response): 12 s on 16 vCPUs (AMD EPYC).", "pydefect, finite-size charge corrections, 14 runs: 2 to 5 s each on 4 vCPUs (AMD EPYC), summing to 43 s.", "Its runs, timed or not, include those on the perfect crystal, and any on an element, but not those behind its hull of competing phases."]}}